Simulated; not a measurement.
{"material": "VPt₃ on AlGaN₂(000-1)", "family": "contacts to nitride semiconductors", "design": {"semiconductor": "AlGaN2", "face": "(000-1)", "contact": "VPt3"}, "name": "VPt₃ on AlGaN₂(000-1)", "semiconductor": "AlGaN2", "semiconductor_face": "(000-1)", "contact": "VPt3", "contact_structure": "relaxed from COD 2311011", "contact_space_group": "I4/mmm", "spin": "none, so any magnetic order is left out", "terminating_element": null, "segregated_element": null, "method": "Periodic cells of alternating semiconductor and contact, each with two interfaces and its own orientation of the contact, which takes the strain. The learned potential PET-MAD chose each cell's endings and arrangement. Our DFT code then relaxed all but the semiconductor's middle in r²SCAN (PAW, 480 eV). A barrier joins r²SCAN's Fermi level to the bulk's HSE06 band edges through the electrostatic potential in that middle, with spin–orbit coupling in the valence edge. It is the named face's, and the interface energy is the mean of that face's and the opposite one's. The interface energy is against the bulk semiconductor and the strained contact, whose strain energy is the learned potential's, at the chemical potentials given, which are in the middle of any range that is left free, and against the pure element for any added atoms. That with no reservoir has each cell at the potentials that favour it least, of those that the two crystals allow with the difference between the two mixed elements held as given. A relaxation has settled once its forces are under 0.12 eV/Å and the next step promises under 0.03 eV, or once they are under 0.35 eV/Å and two steps have gained under 0.03 eV.", "check_against_measurements": {"summary": "This method failed its comparison with measurements on such contacts. Against published electron barriers of 13 contacts on GaN and AlN, it was 1.16 eV off (root mean square), though studies of n-type and p-type layers differ by more than that among themselves. Within one study, the difference between two contacts was 1.00 eV off, which is worse than the 0.42 eV of predicting none. AlGaN₂, BN, most compounds and interface energies are unchecked. That comparison came before the search was made to favour stoichiometric faces, and a rerun of most of its cases was still worse than predicting none. The calculated gaps of GaN and AlN are 3.15 and 5.61 eV, against a measured 3.43 (Liu et al., MRS Proceedings) and 6.02 (Physical Review B 82, 075208, 2010). So these values are this method's, and aren't known to be a real contact's.", "properties": {}}, "notes": ["with one cell, the barrier is that of the arrangement found, and another search could give a different one", "across this face the ordered alloy is a stack of pure planes, and each face is tried with only three of its four endings, so which parent compound's layer the contact meets, and a surplus of up to a plane, needn't be a preference", "on this polar face the barrier is rough, as the potential's slope in the semiconductor's middle is followed in a straight line to the face", "every interface is clean and at 0 K; the search lets the outer 3 to 4 Å of each crystal mix, which for a reactive metal can take up most or all of the contact, as that may be only 11 Å thick", "the search is short and can miss the lowest arrangement, and the barriers have no image lowering or band bending", "the k-mesh is shifted to leave out the zone's centre, so states at a band's very edge aren't sampled; a negative barrier means that the Fermi level lies in the band, and its size is rough", "VASP supplied the band edges' small steps from the k-mesh to the true extrema, and the spin–orbit shift", "the two mixed elements' chemical potentials differ as the energies of formation of AlN and GaN do, or as nearly as the contact allows", "in choosing the cells, any more or less N than a stoichiometric face has was priced at whichever end of the semiconductor's range of chemical potentials favours it least", "AlGaN₂ is an ordered crystal, which stands for the alloy with equal parts", "the search could add or remove outer atoms, so the element that meets the contact needn't be the one that usually ends this face"], "electron_barrier_eV": 2.28, "hole_barrier_eV": 1.9, "hse06_band_gap_eV": 4.18, "interface_energy_J_per_m2": 1.47, "interface_energy_with_no_reservoir_J_per_m2": 1.67, "values_are": "means over the cells", "cells_without_a_result": 0, "barrier_standard_error_eV": 0.27, "barrier_standard_error_is": "from the 0.27 eV by which such a contact's cells usually scatter", "chemical_potentials_against_the_elements_eV": {"Al": -2.6, "Ga": -0.65, "N": -0.65, "V": -0.98, "Pt": -0.33}, "cells": [{"contact_face": "(112)", "contact_strains_percent": [-0.3, -1.2], "area_angstrom2": 51.4, "formula": "Al29Ga25N55Pt34V12", "electron_barrier_eV": 2.28, "hole_barrier_eV": 1.9, "interface_energy_J_per_m2": 1.47, "rough_electron_barrier_at_the_opposite_face_eV": 1.66, "k_mesh": [6, 4, 1], "largest_force_eV_per_angstrom": 0.095, "relaxation_settled": true, "thickest_mixed_layer_angstrom": 0.3, "contact_atoms": 46, "contact_atoms_over_3.6_angstrom_from_the_semiconductors": 24, "structure_from_the_learned_potential": {"lattice_angstrom": [[4.718, 2.724, 0.0], [-4.718, 8.172, 0.0], [1.703, -0.443, 36.691]], "species": ["V", "Pt", "V", "Pt", "Pt", "Pt", "Pt", "Pt", "V", "Pt", "Pt", "Pt", "Pt", "Pt", "Pt", "Pt", "Al", "Al", "Al", "V", "Al", "Al", "N", "N", "N", "N", "N", "N", "Ga", "Ga", "Ga", "Ga", "Ga", "Ga", "N", "N", "N", "N", "N", "N", "Al", "Al", "Al", "Al", "Al", "Al", "N", "N", "N", "N", "N", "N", "Ga", "Ga", "Ga", "Ga", "Ga", "Ga", "N", "N", "N", "N", "N", "N", "Al", "Al", "Al", "Al", "Al", "Al", "N", "N", "N", "N", "N", "N", "Ga", "Ga", "Ga", "Ga", "Ga", "Ga", "N", "N", "N", "N", "N", "N", "Al", "Al", "Al", "Al", "Al", "Al", "N", "N", "N", "N", "N", "N", "Ga", "Ga", "Ga", "Ga", "Ga", "Ga", "N", "N", "N", "N", "N", "N", "Al", "Al", "Al", "Al", "Al", "Al", "N", "N", "N", "N", "N", "N", "Ga", "Pt", "V", "V", "Pt", "Pt", "N", "Pt", "Pt", "Pt", "Pt", "Pt", "V", "Pt", "V", "V", "V", "Pt", "Pt", "Pt", "Pt", "Pt", "Pt", "V", "V", "Pt", "Pt", "Pt", "Pt", "Pt", "Pt"], "cartesian_positions_angstrom": [[-0.021, 9.121, -15.189], [-0.025, 3.697, -15.242], [2.363, 4.996, -15.169], [-2.391, 7.761, -15.238], [-2.393, 5.029, -15.247], [2.36, 2.291, -15.227], [-0.031, 0.93, -15.23], [-0.022, 6.409, -15.244], [-1.617, 6.386, -13.135], [-3.922, 7.714, -12.909], [-1.64, 3.732, -12.893], [-1.602, 9.056, -12.886], [0.657, 5.084, -12.877], [0.747, 7.753, -12.842], [3.064, 3.714, -12.818], [0.74, 2.283, -12.796], [3.112, 5.454, -10.617], [-0.002, 10.844, -10.588], [-1.516, 8.213, -10.56], [1.524, 2.701, -10.557], [0.05, 5.457, -10.537], [1.545, 8.157, -10.517], [-1.563, 6.366, -10.026], [3.118, 3.602, -9.955], [1.56, 0.945, -9.892], [0.025, 3.589, -9.878], [1.595, 6.349, -9.864], [0.011, 9.092, -9.848], [-1.573, 6.358, -7.97], [1.581, 6.355, -7.922], [0.005, 9.082, -7.914], [3.142, 3.626, -7.928], [1.571, 0.914, -7.889], [0.003, 3.622, -7.884], [-0.009, 5.45, -7.297], [-1.575, 8.162, -7.292], [-3.131, 5.452, -7.287], [4.713, 2.732, -7.281], [3.148, 5.434, -7.28], [1.581, 2.726, -7.264], [1.58, 8.174, -5.38], [-1.57, 8.166, -5.378], [3.146, 5.444, -5.371], [-0.003, 5.452, -5.38], [-0.0, 0.0, -5.371], [1.578, 2.725, -5.36], [0.001, 9.078, -4.823], [-3.143, 9.077, -4.819], [1.572, 6.354, -4.822], [-1.571, 6.355, -4.815], [3.148, 3.631, -4.81], [-0.0, 3.633, -4.821], [0.0, 9.08, -2.846], [-3.145, 9.08, -2.846], [1.573, 6.356, -2.846], [-1.573, 6.356, -2.846], [3.145, 3.632, -2.846], [0.0, 3.632, -2.846], [1.573, 8.172, -2.178], [-1.573, 8.172, -2.178], [3.145, 5.448, -2.178], [0.0, 5.448, -2.178], [0.0, 0.0, -2.178], [1.573, 2.724, -2.178], [1.573, 8.172, -0.286], [-1.573, 8.172, -0.286], [3.145, 5.448, -0.286], [0.0, 5.448, -0.286], [0.0, 0.0, -0.286], [1.573, 2.724, -0.286], [0.0, 9.08, 0.286], [-3.145, 9.08, 0.286], [1.573, 6.356, 0.286], [-1.573, 6.356, 0.286], [3.145, 3.632, 0.286], [0.0, 3.632, 0.286], [0.0, 9.08, 2.252], [-3.145, 9.08, 2.252], [1.573, 6.356, 2.252], [-1.573, 6.356, 2.252], [3.145, 3.632, 2.252], [0.0, 3.632, 2.252], [1.573, 8.172, 2.919], [-1.573, 8.172, 2.919], [3.145, 5.448, 2.919], [0.0, 5.448, 2.919], [0.0, 0.0, 2.919], [1.573, 2.724, 2.919], [1.577, 8.171, 4.811], [-1.57, 8.169, 4.808], [3.148, 5.449, 4.808], [0.001, 5.448, 4.812], [-0.0, 0.001, 4.807], [1.572, 2.726, 4.812], [0.002, 9.078, 5.384], [-3.143, 9.078, 5.378], [1.574, 6.354, 5.393], [-1.572, 6.354, 5.402], [3.146, 3.635, 5.389], [-0.004, 3.634, 5.395], [1.578, 0.911, 7.327], [0.0, 9.08, 7.335], [1.573, 6.345, 7.35], [3.146, 3.641, 7.347], [-0.01, 3.632, 7.358], [-1.566, 6.355, 7.366], [1.572, 2.721, 7.99], [-4.708, 8.172, 8.001], [-1.571, 8.184, 8.018], [1.562, 8.161, 8.021], [0.01, 5.448, 8.041], [3.135, 5.451, 8.054], [1.578, 2.74, 9.867], [-0.0, 0.027, 9.877], [-1.579, 8.184, 9.899], [-3.13, 5.458, 9.894], [0.002, 5.43, 9.936], [-1.554, 2.707, 9.962], [-1.564, 6.371, 10.353], [0.019, 3.623, 10.424], [3.143, 3.609, 10.413], [1.572, 0.914, 10.454], [0.006, 9.108, 10.494], [1.574, 6.354, 10.59], [1.472, 1.353, 12.356], [-1.924, 6.209, 12.413], [0.254, 9.166, 12.394], [1.522, 6.804, 12.445], [0.027, 3.397, 12.504], [3.312, 3.213, 12.475], [-0.197, 7.414, 12.757], [-2.969, 8.574, 14.59], [1.751, 5.816, 14.681], [-0.712, 10.007, 14.659], [-0.631, 4.605, 14.746], [-0.574, 1.825, 14.693], [-0.598, 7.262, 14.649], [-3.002, 5.858, 14.771], [1.683, 3.178, 14.694], [-2.239, 4.563, 16.96], [0.128, 0.485, 16.912], [2.464, 1.829, 16.92], [0.139, 5.938, 16.945], [-2.256, 7.305, 16.988], [0.121, 3.197, 16.988], [0.11, 8.672, 16.941], [2.499, 4.537, 16.978], [0.92, 4.551, 19.229], [-1.466, 8.66, 19.213], [-3.822, 7.282, 19.244], [-1.456, 3.19, 19.227], [0.897, 7.292, 19.186], [3.267, 3.188, 19.212], [-1.456, 5.925, 19.198], [0.909, 1.834, 19.213]]}, "structure_relaxed_in_r2scan": {"lattice_angstrom": [[4.718, 2.724, 0.0], [-4.718, 8.172, 0.0], [1.727, -0.491, 36.664]], "species": ["V", "Pt", "V", "Pt", "Pt", "Pt", "Pt", "Pt", "V", "Pt", "Pt", "Pt", "Pt", "Pt", "Pt", "Pt", "Al", "Al", "Al", "V", "Al", "Al", "N", "N", "N", "N", "N", "N", "Ga", "Ga", "Ga", "Ga", "Ga", "Ga", "N", "N", "N", "N", "N", "N", "Al", "Al", "Al", "Al", "Al", "Al", "N", "N", "N", "N", "N", "N", "Ga", "Ga", "Ga", "Ga", "Ga", "Ga", "N", "N", "N", "N", "N", "N", "Al", "Al", "Al", "Al", "Al", "Al", "N", "N", "N", "N", "N", "N", "Ga", "Ga", "Ga", "Ga", "Ga", "Ga", "N", "N", "N", "N", "N", "N", "Al", "Al", "Al", "Al", "Al", "Al", "N", "N", "N", "N", "N", "N", "Ga", "Ga", "Ga", "Ga", "Ga", "Ga", "N", "N", "N", "N", "N", "N", "Al", "Al", "Al", "Al", "Al", "Al", "N", "N", "N", "N", "N", "N", "Ga", "Pt", "V", "V", "Pt", "Pt", "N", "Pt", "Pt", "Pt", "Pt", "Pt", "V", "Pt", "V", "V", "V", "Pt", "Pt", "Pt", "Pt", "Pt", "Pt", "V", "V", "Pt", "Pt", "Pt", "Pt", "Pt", "Pt"], "cartesian_positions_angstrom": [[-0.015, 9.113, -15.195], [-0.013, 3.692, -15.269], [2.365, 4.976, -15.225], [-2.401, 7.756, -15.25], [-2.38, 5.028, -15.251], [2.354, 2.278, -15.237], [-0.031, 0.935, -15.224], [-0.023, 6.405, -15.235], [-1.601, 6.343, -13.171], [-3.911, 7.7, -12.926], [-1.618, 3.695, -12.922], [-1.589, 9.021, -12.906], [0.676, 5.068, -12.88], [0.778, 7.746, -12.855], [3.058, 3.656, -12.804], [0.745, 2.256, -12.795], [3.098, 5.457, -10.642], [-0.004, 10.85, -10.621], [-1.532, 8.217, -10.577], [1.512, 2.694, -10.571], [0.049, 5.455, -10.556], [1.531, 8.158, -10.526], [-1.57, 6.364, -10.008], [3.12, 3.614, -9.94], [1.558, 0.957, -9.881], [0.025, 3.59, -9.878], [1.585, 6.353, -9.856], [0.001, 9.097, -9.849], [-1.575, 6.358, -7.996], [1.579, 6.357, -7.936], [0.002, 9.086, -7.931], [3.139, 3.628, -7.951], [1.569, 0.92, -7.905], [0.004, 3.621, -7.904], [-0.012, 5.45, -7.29], [-1.578, 8.164, -7.286], [-3.133, 5.456, -7.279], [4.712, 2.736, -7.272], [3.148, 5.436, -7.272], [1.58, 2.73, -7.251], [1.578, 8.175, -5.388], [-1.573, 8.166, -5.386], [3.144, 5.445, -5.378], [-0.006, 5.452, -5.389], [-0.002, 0.002, -5.377], [1.576, 2.727, -5.364], [-0.001, 9.079, -4.813], [-3.144, 9.079, -4.807], [1.57, 6.356, -4.813], [-1.572, 6.357, -4.805], [3.147, 3.633, -4.799], [-0.002, 3.635, -4.808], [0.0, 9.08, -2.846], [-3.145, 9.08, -2.846], [1.573, 6.356, -2.846], [-1.573, 6.356, -2.846], [3.145, 3.632, -2.846], [0.0, 3.632, -2.846], [1.573, 8.172, -2.178], [-1.573, 8.172, -2.178], [3.145, 5.448, -2.178], [0.0, 5.448, -2.178], [0.0, 0.0, -2.178], [1.573, 2.724, -2.178], [1.573, 8.172, -0.286], [-1.573, 8.172, -0.286], [3.145, 5.448, -0.286], [0.0, 5.448, -0.286], [0.0, 0.0, -0.286], [1.573, 2.724, -0.286], [0.0, 9.08, 0.286], [-3.145, 9.08, 0.286], [1.573, 6.356, 0.286], [-1.573, 6.356, 0.286], [3.145, 3.632, 0.286], [0.0, 3.632, 0.286], [0.0, 9.08, 2.252], [-3.145, 9.08, 2.252], [1.573, 6.356, 2.252], [-1.573, 6.356, 2.252], [3.145, 3.632, 2.252], [0.0, 3.632, 2.252], [1.573, 8.172, 2.919], [-1.573, 8.172, 2.919], [3.145, 5.448, 2.919], [0.0, 5.448, 2.919], [0.0, 0.0, 2.919], [1.573, 2.724, 2.919], [1.574, 8.175, 4.818], [-1.574, 8.173, 4.814], [3.145, 5.452, 4.815], [-0.003, 5.451, 4.82], [-0.002, 0.005, 4.814], [1.57, 2.731, 4.82], [-0.001, 9.083, 5.377], [-3.145, 9.083, 5.374], [1.572, 6.358, 5.384], [-1.574, 6.36, 5.396], [3.146, 3.64, 5.384], [-0.006, 3.638, 5.391], [1.573, 0.918, 7.336], [-0.004, 9.087, 7.338], [1.572, 6.354, 7.349], [3.143, 3.648, 7.354], [-0.013, 3.642, 7.366], [-1.571, 6.366, 7.373], [1.569, 2.729, 7.977], [-4.713, 8.177, 7.99], [-1.574, 8.195, 8.011], [1.559, 8.169, 8.002], [0.007, 5.461, 8.025], [3.132, 5.458, 8.041], [1.574, 2.748, 9.873], [-0.01, 0.03, 9.884], [-1.59, 8.204, 9.913], [-3.136, 5.468, 9.889], [0.002, 5.446, 9.937], [-1.561, 2.716, 9.968], [-1.574, 6.383, 10.349], [0.015, 3.639, 10.408], [3.138, 3.617, 10.408], [1.553, 0.928, 10.448], [0.004, 9.114, 10.487], [1.574, 6.372, 10.572], [1.363, 1.34, 12.365], [-1.959, 6.236, 12.41], [0.265, 9.121, 12.414], [1.476, 6.826, 12.448], [0.095, 3.485, 12.499], [3.262, 3.135, 12.474], [-0.251, 7.37, 12.729], [-2.953, 8.548, 14.572], [1.763, 5.796, 14.615], [-0.689, 9.984, 14.643], [-0.626, 4.585, 14.747], [-0.553, 1.822, 14.644], [-0.615, 7.24, 14.636], [-3.008, 5.81, 14.773], [1.742, 3.212, 14.686], [-2.22, 4.538, 16.947], [0.143, 0.474, 16.86], [2.454, 1.783, 16.875], [0.168, 5.936, 16.904], [-2.242, 7.268, 16.967], [0.127, 3.186, 16.967], [0.109, 8.664, 16.958], [2.509, 4.512, 16.927], [0.945, 4.5, 19.212], [-1.454, 8.615, 19.191], [-3.783, 7.232, 19.241], [-1.433, 3.128, 19.209], [0.924, 7.236, 19.166], [3.291, 3.133, 19.15], [-1.425, 5.859, 19.156], [0.93, 1.785, 19.166]]}}], "notes_on_the_results": {"notes": ["the search could add or remove atoms at the chemical potentials given, as if from a reservoir, and the interface energy includes what that gained; had the two crystals been their only source, with pure elements left over or the alloy's proportions shifted, the same cells would give 1.67 J/m², or less if those elements reacted in turn"]}, "run_times": ["structure search with the learned potential PET-MAD, 3 runs (133 to 179 atoms): 685 to 1,057 s each on 16 vCPUs (AMD EPYC).", "r²SCAN relaxation in our DFT code (155 atoms): 327 s on 16 vCPUs (AMD EPYC).", "r²SCAN single point in our DFT code (155 atoms): 2,096 s on 16 vCPUs (AMD EPYC)."]}